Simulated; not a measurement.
{"material": "amorphous Si₈₂B₁₈ oxynitride with 31% N", "nominal_atomic_percent": {"B": 6.78, "N": 19.32, "O": 43.0, "Si": 30.9}, "how_its_cells_were_made": "The learned potential PET-MAD-S 1.6 cooled 6 melts of about 98 atoms (starting temperature 4200 to 4400 K) at 120 K/ps, with its pressure corrected to DFT's, to 45% of their starting temperature, and then to 300 K in a few ps. VASP, in r²SCAN+rVV10 without spin, then relaxed each glass's atoms and volume at 0 K. Springs kept the hot anions from pairing. So fast a quench leaves more disorder than a real glass has, and the composition may really crystallise or unmix.", "caution": "Some of these results are doubtful; see the notes after them.", "cell": "Number 2 of 6. One cell's values scatter about the glass's.", "atoms_in_the_cell": {"B": 7, "N": 19, "O": 42, "Si": 30}, "structure": {"method": "A learned potential's quench, last relaxed in r²SCAN+rVV10 by our DFT code.", "cubic_cell_side_angstrom": 10.808, "positions_angstrom": {"B": [[8.32, 8.46, 8.66], [3.82, 7.68, 5.72], [4.32, 3.6, 7.26], [0.83, 5.02, 10.04], [3.67, 5.33, 5.78], [8.4, 10.1, 10.55], [9.32, 1.77, 5.33]], "N": [[4.1, 6.42, 4.94], [3.0, 5.84, 2.27], [9.7, 8.61, 5.19], [8.53, 2.02, 2.27], [8.51, 3.5, 10.55], [4.36, 6.42, 10.43], [0.44, 3.89, 9.22], [8.56, 2.79, 5.16], [5.25, 1.01, 1.33], [2.68, 1.62, 4.72], [7.01, 8.63, 7.98], [1.25, 10.03, 4.57], [1.73, 1.49, 2.37], [2.92, 8.11, 0.7], [5.13, 9.19, 0.84], [2.44, 8.01, 6.06], [10.08, 0.67, 5.58], [8.02, 4.39, 2.78], [4.37, 2.17, 7.1]], "O": [[7.33, 10.34, 2.27], [5.33, 6.44, 7.93], [0.56, 9.88, 7.2], [1.94, 5.47, 10.57], [4.35, 8.06, 3.11], [1.85, 2.06, 7.56], [4.85, 8.37, 6.33], [6.29, 3.33, 1.16], [4.01, 3.09, 2.73], [7.68, 7.36, 3.44], [0.16, 5.41, 1.99], [9.76, 10.51, 3.14], [9.29, 10.73, 0.57], [6.73, 2.46, 8.46], [4.47, 4.3, 6.1], [8.73, 8.99, 9.84], [2.9, 0.09, 0.23], [7.11, 10.58, 10.5], [8.4, 6.32, 1.23], [0.13, 6.52, 6.61], [7.22, 9.38, 5.33], [8.6, 4.44, 8.32], [5.78, 5.91, 2.6], [8.69, 10.43, 7.48], [9.33, 7.78, 8.04], [3.0, 10.65, 6.62], [2.4, 5.35, 6.31], [6.17, 0.26, 7.09], [0.9, 1.58, 10.3], [1.12, 6.46, 4.19], [1.66, 3.99, 3.64], [6.35, 4.82, 9.67], [10.3, 1.46, 8.22], [4.88, 0.86, 9.4], [8.22, 6.83, 5.89], [4.47, 8.7, 8.96], [3.28, 10.22, 2.84], [10.34, 5.68, 10.35], [6.29, 2.38, 3.64], [4.16, 4.2, 8.49], [3.23, 2.45, 0.19], [10.63, 7.96, 1.24]], "Si": [[2.97, 6.4, 0.65], [0.81, 2.24, 8.8], [5.43, 2.46, 2.26], [7.44, 5.99, 2.56], [4.19, 1.12, 0.0], [2.18, 0.31, 3.62], [8.08, 8.07, 4.81], [9.62, 7.41, 6.5], [3.77, 9.0, 1.93], [2.56, 2.69, 3.37], [10.17, 0.2, 7.22], [5.44, 8.04, 7.81], [7.86, 2.91, 3.68], [7.39, 3.71, 9.21], [4.33, 8.19, 10.49], [1.49, 6.59, 5.75], [6.23, 10.45, 1.07], [10.36, 10.06, 4.54], [8.76, 0.35, 2.06], [5.56, 1.41, 8.04], [7.94, 3.36, 1.34], [4.97, 5.46, 9.17], [1.99, 1.4, 0.67], [7.26, 9.92, 6.88], [9.63, 4.33, 9.58], [2.96, 1.47, 6.44], [10.05, 6.55, 1.16], [4.37, 6.45, 3.24], [1.45, 5.46, 2.97], [1.84, 9.62, 6.16]]}}, "density": {"method": "The volume that VASP's r²SCAN+rVV10 gave after the learned potential's quench.", "known_error": "It was 4% from the measured density (root mean square) in 45 oxide glasses and dense films.", "g_per_cm3": 2.44}, "thermal_conductivity": {"method": "Calculated by the harmonic theory of Allen and Feldman, in r²SCAN+rVV10 without spin, by our plane-wave PAW DFT code. That relaxed the cell's atoms again at its volume, to 0.003 eV/Å, and found its force constants by perturbation theory, at 500 eV and Γ. They were interpolated to 4×4×4 wavevectors, with the long-ranged forces of the Born charges. A mode's diffusivity sums its couplings to the others by the heat flux, and we gave that sum's delta function a Gaussian's standard deviation of 1.8 meV, which is four spacings of the lower half of the modes. The modes have Bose–Einstein statistics, and the structure is frozen at every temperature. Anharmonicity, the long free paths of sound waves, any electrons' heat and a film's interfaces are left out.", "known_error": "It usually reads low, and it failed its check on films. For about 55 bulk oxide glasses at room temperature, it gave a median 0.8 of the measured value, and 0.65 to 1.1 for eight in ten. About a quarter of those were measured as diffusivities, which we multiplied by our own heat capacities. For 19 oxide and nitride films the median was 0.8 too, but that range was 0.5 to 1.6, and it predicted the changes between one laboratory's films no better than assuming none. In–Zn and In–Ga–Zn oxides read 0.45 to 0.75, and no oxide of Hf or Zr could be checked. Other temperatures are nearly unchecked, and the cold values can be much lower still, as Si₃N₄'s was at 100 K.", "at_300_k_w_per_m_k": 0.897, "along_x_y_and_z_at_300_k_w_per_m_k": [0.968, 0.85, 0.873], "by_temperature_w_per_m_k": {"100 K": 0.38, "150 K": 0.566, "200 K": 0.707, "250 K": 0.814, "300 K": 0.897, "400 K": 1.01, "500 K": 1.09, "600 K": 1.14}}, "dielectric_response": {"method": "Perturbation theory in r²SCAN+rVV10 by our DFT code, on a shifted 2×2×2 mesh, with the ions' part from the harmonic modes at Γ. One soft mode can dominate that part in a cell.", "known_error": "These weren't themselves checked against measurements. In 356 oxide cells both constants were a median 2% above those of a method in VASP, whose static constant erred by about 25% against measured oxides. That one was 1.6 to 1.8 times too high for five of nine films with much La or Zr, and only 0.4 to 0.6 of the four highest measured constants, those of Nb₂O₅, SrTa₂O₆, LaLuO₃ and a bismuth borate.", "electronic_dielectric_constant": 2.64, "static_dielectric_constant": 4.74, "mean_born_charges_e": {"B": 2.09, "N": -2.0, "O": -1.69, "Si": 3.15}}, "notes_on_the_results": {"caution": ["In this cell, as last relaxed in r²SCAN+rVV10 by our DFT code, boron has only two neighbours within 2 Å at 1 of 7 sites. The learned potential's fast quench often leaves such atoms, which a real glass needn't have. In r²SCAN+rVV10, cells with them typically have a harmonic mode at 1,800 to 2,100 cm⁻¹, which cells without them lack."]}, "run_times": ["r²SCAN+rVV10 relaxation, perturbation theory with a field and Allen–Feldman sums in our DFT code (98 atoms): 281 s on 16 vCPUs (AMD EPYC)."]}